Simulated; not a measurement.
{"step": "CCF2* → CCF* + F*", "face": "Ir(100)", "about": "Part of a network of reactions for the thermal atomic layer deposition of Ir on itself. The slab was cut from the crystal at rev-vdW-DF2's lattice (a = 3.859 Å), and is 7.7 Å thick, with its lowest 60% of atoms held. In rev-vdW-DF2 its surface energy is 22% above that of the lowest face that was tried, (111). In rev-vdW-DF2's tests of this slab with Cl, CO and an adatom, a finer k-mesh than the energies' moved an energy of adsorption by up to 0.009 eV (0.5%), a wider cell (where the site was the same) by 0.02 eV (0.9%), and more held layers by 0.06 eV (3.3%), where the percentages are of those energies' mean size. This face is as it was cut. A real clean Ir(100) takes on a denser, nearly hexagonal top layer, which many adsorbates undo, and which wasn't calculated.", "method": "Plane-wave PAW DFT in our DFT code. rev-vdW-DF2 made the structures and vibrations, from starts that learned potentials proposed, and r²SCAN+rVV10, optB88-vdW and RPBE are single points on those structures. optB88-vdW is close kin to rev-vdW-DF2, so their agreement shows little, and RPBE has no dispersion, so it binds large fragments too weakly. A star marks what is adsorbed. Each fragment is alone in its cell on a clean face, where a film that grows is crowded and rough. Energies are electronic, with no zero-point energy unless they say so. The slab is Ir80, with its lowest 48 atoms held, in a cell of 1.19 nm² by 25 Å, with a dipole correction. Its k-mesh is 2×2 shifted for structures and 3×3 shifted for energies, which are extrapolated from a Gaussian smearing of 0.2 eV. Each energy had a search for lower electronic states. rev-vdW-DF2's also tested for a magnet, and the other methods have spin only where it found one. Wavenumbers are with the slab held still, so by the reduced mass the stretch of a bond to one of its atoms is too low, by up to about half where that atom is much the lighter. Reactants and products are each at their lowest found, and apart, from runs that aren't among those timed here. Atoms count as bonded within 1.22 times the sum of their covalent radii plus 0.1 Å, and hollows of different stacking aren't told apart.", "search": "The learned potential PET-MAD began 18 scans and 40 guesses with the bonds half made, and refined the lowest, which it also tried at 24 other places. Another learned potential climbed from 32 copies of the lowest tops. DFT tried 1 of the lowest paths, and a lower one may exist. Moves between sites and conformers are taken to be faster than the step. One calculator jumped between all these structures, which is the likely cause of any warning on its trajectory's energy.", "known_errors": ["Against 15 barriers of small molecules on Ru, Rh, Ir and NiAl, derived from measurements (three are those of functionals that match molecular beams, one of them RPBE), the mean absolute error was 0.41 eV (46% of the mean size) in rev-vdW-DF2, 0.50 (55%) in r²SCAN+rVV10, 0.35 (39%) in optB88-vdW and 0.16 (18%) in RPBE. On average rev-vdW-DF2 put the 7 from the gas 0.56 eV (77%) too low, the 5 splittings on the surface 0.29 eV (31%) too low and the 3 recombinations 0.28 eV (22%) too high. In rev-vdW-DF2, 29 differences between them of over 0.2 eV (0.87 on average) were 58% off, and 86% had the right sign. So rev-vdW-DF2 missed our pass mark (0.2 eV and 25%, with differences under 50% off and 85% right in sign). RPBE met it. Trends between faces are barely tested. No measured case had a halogen, a precursor or a large ligand, or was on Mo or a silicide.", "A random 162 steps were searched again on PET-MAD alone, about three times as hard and from another seed. In rev-vdW-DF2 its top was over 0.1 eV lower (about 14% of a typical barrier) in 24, and that much higher in 11. Only 10 of the lower ones were converged saddles that lead to the products, and those were at most 0.5 eV lower.", "As a test of the program alone, VASP made r²SCAN+rVV10 single points on the same structures for 1099 steps of smaller fragments without spin. Its barriers differed from our DFT code's by a mean 0.004 eV (0.6% of their mean size), and by at most 0.03."], "outcome": "The top is a saddle that was converged on DFT's forces, with a negative curvature along its mode. DFT relaxations from its two sides gave the structures before and after it. Those could stop at 0.05 eV/Å, so either may be a shelf and no true minimum.", "top_above_the_reactants_eV": {"rev-vdW-DF2": 0.69, "r²SCAN+rVV10": 0.71, "optB88-vdW": 0.61, "RPBE": 0.79, "range": "0.18 eV, 26% of their mean size (0.10 eV without RPBE)"}, "reaction_energy_eV": {"rev-vdW-DF2": -0.26, "r²SCAN+rVV10": -0.36, "optB88-vdW": -0.33, "RPBE": -0.15, "range": "0.21 eV, 76% of their mean size (0.10 eV without RPBE)", "signs": "agree"}, "rates": {"about": "By transition-state theory, at kT/h over the highest in free energy of the top and the two sides, with no tunnelling, diffusion or count of equivalent paths. Where two fragments meet, a constant is per site, and is to be multiplied by both coverages. The adsorbate's atoms vibrate harmonically on a rigid slab, with imaginary modes and those under 50 cm⁻¹ raised to that, which understates the entropy of what is loosely bound.", "°C": [200, 300, 400], "forward": {"rev-vdW-DF2_zero_point_change_to_the_top_eV": -0.04, "rev-vdW-DF2_prefactor_over_the_top_at_300_°C_per_s": "3.4e+12", "log10_rate_constant_per_s": {"rev-vdW-DF2": [5.6, 6.8, 7.7], "r²SCAN+rVV10": [5.3, 6.6, 7.5], "optB88-vdW": [6.4, 7.5, 8.3], "RPBE": [4.5, 6.0, 7.0], "range": [1.9, 1.5, 1.3], "range_without_RPBE": [1.1, 0.9, 0.8]}}, "backward": {"rev-vdW-DF2_zero_point_change_to_the_top_eV": 0.01, "rev-vdW-DF2_prefactor_over_the_top_at_300_°C_per_s": "3.3e+12", "log10_rate_constant_per_s": {"rev-vdW-DF2": [2.3, 4.1, 5.3], "r²SCAN+rVV10": [1.0, 3.0, 4.4], "optB88-vdW": [2.5, 4.2, 5.5], "RPBE": [2.4, 4.2, 5.4], "range": [1.5, 1.2, 1.1], "range_without_RPBE": [1.5, 1.2, 1.1]}}}, "in_rev-vdW-DF2": {"apart": {"CCF2*": "C to 4 Ir; C to 1 Ir", "CCF*": "C to 2 Ir (×2)", "F*": "F to 2 Ir"}, "along_the_path": {"before": {"eV_against_the_top_on_the_structures_mesh": -0.64, "parting_C2–F3_Å": 1.35, "bonded": "C to 4 Ir; C to 1 Ir"}, "top": {"eV_against_the_top_on_the_structures_mesh": 0.0, "parting_C2–F3_Å": 1.83, "bonded": "C to 2 Ir; C to 1 Ir; F to 1 Ir"}, "after": {"eV_against_the_top_on_the_structures_mesh": -0.51, "parting_C2–F3_Å": 3.0, "bonded": "C to 2 Ir (×2); F to 1 Ir"}}, "at_the_top": {"bonds_to_the_slab_Å": {"C1–Ir(s)": [1.94, 1.96], "C2–Ir(s)": [2.02], "F3–Ir(s)": [2.11]}, "own_bonds_Å": {"C1–C2": 1.44, "C2–F4": 1.32}, "bader_charge_e": -0.76, "bader_charges_e": {"C1": -0.29, "C2": 0.7, "F3": -0.55, "F4": -0.61}, "work_function_eV": {"clean": 5.81, "with_it": 5.96}, "d_band_centre_of_the_bonded_atoms_when_clean_eV": -2.02, "largest_move_of_a_slab_atom_Å": 0.17, "wavenumbers_cm-1": "316i 127 146 191 284 310 373 490 569 711 1007 1252", "structure_Å": "C1 0.00 0.00 1.26; C2 0.53 1.23 1.79; F3 -1.01 2.17 2.12; F4 1.05 1.31 3.00; Ir(s) -1.42 -0.69 0.12; Ir(s) 1.37 -0.77 0.09; Ir(s) 1.31 2.03 0.11; Ir(s) -1.54 2.10 0.07"}}, "run_times": ["a search for a fragment's poses with the learned potential PET-MAD (84 atoms): 697 s on 16 vCPUs (Intel Xeon).", "a search for a step's saddles with the learned potential PET-MAD (84 atoms): 720 s on 16 vCPUs (Intel Xeon).", "rev-vdW-DF2 search for a saddle and its ends in our DFT code, with the learned potential PET-MAD choosing the steps (84 atoms): 573 s on 16 vCPUs (AMD EPYC).", "rev-vdW-DF2 relaxation of a slab in our DFT code (80 atoms): 58 s on 16 vCPUs (Intel Xeon).", "rev-vdW-DF2 single point on a slab in our DFT code, with a search for lower electronic states, 3 runs (80 to 84 atoms): 29 to 641 s each on 16 vCPUs (AMD EPYC).", "r²SCAN+rVV10 single point on a slab in our DFT code, with a search for lower electronic states, 2 runs (80 to 84 atoms): 193 to 705 s each on 16 vCPUs (AMD EPYC, Intel Xeon).", "optB88-vdW single point on a slab in our DFT code, with a search for lower electronic states, 2 runs (80 to 84 atoms): 49 to 282 s each on 16 vCPUs (AMD EPYC, Intel Xeon).", "RPBE single point on a slab in our DFT code, with a search for lower electronic states, 2 runs (80 to 84 atoms): 56 to 57 s each on 16 vCPUs (AMD EPYC).", "searches for saddles and their ends with a learned potential, and not DFT (84 atoms): 21 s on one shared H100.", "rev-vdW-DF2 force constants of an adsorbate by finite differences in our DFT code (84 atoms): 651 s on 16 vCPUs (AMD EPYC)."]}